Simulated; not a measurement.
{"formula": "Ba2La2NiTe2O12", "space_group": "R-3", "property": "lattice thermal conductivity", "of": {"temperature_K": 600}, "method": {"name": "the phonons' Boltzmann equation with three-phonon, four-phonon and isotope scattering but none by spins, and wave-like tunnelling between branches, on forces from r²SCAN+U", "program": "The DFT code, phono3py 4.13 and FourPhonon 1.3, with our own scripts for the force constants", "known_error": "In our test of r²SCAN near 300 K on 7 crystals with such strongly damped phonons, it was typically a factor of 1.4 from the measured value, and mostly too low. None of those was a metal or a magnet, or held hydrogen."}, "notes": ["The crystal is taken as perfectly ordered, and any mixing of its elements on one kind of site, as in a solid solution, would usually lower the conductivity, and greatly if their masses differ widely.", "The conductivity is a mean over directions, for the perfect lattice as it is at 0 K, whether or not that survives to this temperature.", "The force constants were fitted to the forces in 38 randomly displaced supercells, with Born charges found by perturbation theory with PBEsol+U, on the crystal as relaxed in that, with a U of 6.2 eV on Ni.", "The strongest bonds set the cubic forces' share, which says little of a loosely held atom.", "The carriers' medians are weighted by the heat that each mode carries, and that of the free path needn't be the product of the other two. These medians follow whichever modes still carry the heat, so more scattering can raise them.", "Branches are counted from the lowest at each wavevector.", "The phonons' mesh has 441 wavevectors, and a listed mode's share of the heat is that of all its equivalent wavevectors together. The modes nearest Γ also stand for the longer waves that the mesh misses, so their shares, and those of the lowest frequencies, depend on the mesh.", "Tunnelling between branches is in the conductivity, and is left out of the shares of the heat and of the medians.", "The grains' walls are taken to scatter every phonon. The values by axis within one grain have the bulk crystal's tunnelling.", "An element's sites are numbered in the order in which the structure lists them.", "The heat capacity and the diffusivity too are the vibrations' alone.", "Wavevectors q are in the reciprocal axes of the conventional cell.", "The values leave out spin–orbit coupling.", "The remaining notes are on the crystal's structure and ground state.", "In our tests on oxides of divalent Mn or Ni, the gap in r²SCAN with a U was mostly too narrow, by up to 1.8 eV.", "r²SCAN+U can choose the wrong magnetic order, or give one to a crystal that really has none."], "caution": "Some of these results are doubtful; see the notes after them.", "structure": {"cell": {"a": 5.701, "c": 27.695}, "sites": [["Ba", "6c", 0, 0, 0.1361], ["La", "6c", 0, 0, 0.2896], ["Ni", "3a", 0, 0, 0], ["Te", "6c", 0, 0, 0.4147], ["O", "18f", -0.0033, 0.4607, 0.8846], ["O", "18f", 0.027, 0.5727, 0.296]], "relaxed_in": "r²SCAN+U (U = 2.4 eV on Ni)", "starting_structure": "a calculated one from the Open Quantum Materials Database"}, "values": {"conductivity_W_per_m_K": 1.6, "conductivity_by_axis_W_per_m_K": {"a": 1.7, "b": 1.7, "c": 1.4}, "isotopically_pure_conductivity_W_per_m_K": 1.6, "conductivity_in_100_nm_grains_W_per_m_K": 1.4, "conductivity_by_axis_within_one_100_nm_grain_W_per_m_K": {"a": 1.5, "b": 1.5, "c": 1.2}, "frequency_below_which_heat_is_carried_in_100_nm_grains_cm-1": {"50%": 53, "90%": 177}, "percent_of_heat_by_the_lowest_three_branches_in_100_nm_grains": 72, "lattice_thermal_diffusivity_mm2_per_s": 0.57, "isochoric_heat_capacity_MJ_per_m3_K": 2.83, "heat_carriers": {"median_free_path_nm": 19, "median_speed_km_per_s": 2.7, "median_lifetime_ps": 5.1, "percent_of_heat_capacity_that_carries_half_the_heat": 0.37}, "frequency_below_which_heat_is_carried_cm-1": {"50%": 52, "90%": 147}, "percent_of_heat_by_frequency_cm-1": {"0 to 50": 42, "50 to 100": 46, "100 to 150": 3, "150 to 200": 3, "200 to 250": 1, "250 to 300": 1, "over 300": 4}, "percent_of_heat_by_branch": {"1": 20, "2": 29, "3": 27, "4": 4, "5": 3, "6": 2, "7 to 57": 13}, "modes_that_carry_the_most_heat": [{"branch": 3, "at": "q = (1/7, 0, 0)", "equivalent_wavevectors": 6, "frequency_cm-1": 52, "speed_km_per_s": 4.9, "lifetime_ps": 7.0, "percent_of_heat": 6.6}, {"branch": 2, "at": "q = (1/7, 0, 0)", "equivalent_wavevectors": 6, "frequency_cm-1": 29, "speed_km_per_s": 3.0, "lifetime_ps": 16, "percent_of_heat": 5.8}, {"branch": 3, "at": "q = (1/7, 0, 1/3)", "equivalent_wavevectors": 6, "frequency_cm-1": 57, "speed_km_per_s": 4.9, "lifetime_ps": 6.6, "percent_of_heat": 5.5}, {"branch": 3, "at": "q = (0, 0, 1/3)", "equivalent_wavevectors": 2, "frequency_cm-1": 19, "speed_km_per_s": 4.7, "lifetime_ps": 47, "percent_of_heat": 4.6}, {"branch": 2, "at": "q = (0, 1/7, 1/3)", "equivalent_wavevectors": 6, "frequency_cm-1": 33, "speed_km_per_s": 3.1, "lifetime_ps": 14, "percent_of_heat": 4.5}, {"branch": 3, "at": "q = (0, 1/7, 1/3)", "equivalent_wavevectors": 6, "frequency_cm-1": 52, "speed_km_per_s": 4.4, "lifetime_ps": 5.1, "percent_of_heat": 3.4}, {"branch": 2, "at": "q = (1/7, 0, 1/3)", "equivalent_wavevectors": 6, "frequency_cm-1": 28, "speed_km_per_s": 2.7, "lifetime_ps": 11, "percent_of_heat": 2.7}, {"branch": 1, "at": "q = (0, 1/7, 1/3)", "equivalent_wavevectors": 6, "frequency_cm-1": 31, "speed_km_per_s": 2.9, "lifetime_ps": 9.0, "percent_of_heat": 2.6}], "heat_capacity_weighted_anharmonic_linewidth_percent_of_frequency": 5.8, "cubic_forces_at_classical_thermal_displacements_percent_of_harmonic": 21, "four_phonon_percent_of_heat_carrying_phonons_scattering": 12, "tunnelling_percent_of_conductivity": 27}, "ground_state": {"method": "r²SCAN+U", "program": "dft", "energy_above_hull_meV_per_atom": 0, "magnetic_order": "antiferromagnetic"}, "notes_on_the_results": {"notes": ["The forces are those of the antiferromagnetic state that was calculated, at 0 K. Its spins then have less symmetry than the crystal, so the fit averages the force constants over their domains, and misses the harmonic forces by 0.6%. Heat that the spins carry is left out, and so is their scattering of phonons. That scattering would lower the lattice's part, above all where the spins are disordered. In our test at 300 K, MnF₂, MnO and MnTe, and NiO and Fe₂O₃ with a U, came out at 0.7 to 1.4 times their measured conductivities, but Cr₂O₃ at 3.4 times.", "The conductivity would be 11% higher without four-phonon scattering, and unchanged in the relaxation-time approximation.", "Our own correction for the longest sound waves, which phono3py's mesh samples poorly, gives 11% of the conductivity.", "Tunnelling isn't calculated again for the mean values without four-phonon scattering, with one isotope of each element and in grains, but is held at 0.44 W/(m K).", "By the fitted force constants, the lowest optical mode at Γ is 90 cm⁻¹, moving the atoms mostly perpendicular to c, with 38% of its kinetic energy on La, 25% on Ba, 24% on Te and 13% on O; and the lowest mode of the waves that double the cell, at q = (0, 0, 3/2), is 43 cm⁻¹, moving the atoms mostly perpendicular to c, with 40% of its kinetic energy on La, 25% on Te and 20% on O (14% on O2).", "At 600 K its phonons are strongly damped. Heat then also shifts their frequencies, which is left out, and can change the value by a third or more.", "A separate calculation of its harmonic spectrum, by frozen waves, found no imaginary mode at its own wavevectors."]}, "run_times": {"this_property": ["Drawing of randomly displaced supercells: 3 s on 4 vCPUs (AMD EPYC).", "r²SCAN+U single point, 42 runs (spin-polarised): from 37 s (114 atoms, 4 k-points) to 2.3 min (190 atoms, 4 k-points) on 16 vCPUs, summing to 61 min.", "PBEsol+U single point, 2 runs (38 atoms, spin-polarised): 14 s (16 k-points) and 36 s (80 k-points) on 16 vCPUs (AMD EPYC).", "PBEsol+U relaxation (38 atoms, 16 k-points, spin-polarised, 7 steps): 29 s on 16 vCPUs (AMD EPYC).", "PBEsol+U single point with band energies, 2 runs (38 atoms, 80 k-points, spin-polarised): 55 s (bands at 36 k-points) and 96 s (bands at 106 k-points) on 16 vCPUs (AMD EPYC).", "PBEsol+U DFPT permittivity and Born charges with their ground state (38 atoms, 16 k-points, 96-point k-mesh for the field's response in a reduced basis, spin-polarised): 8.5 min on 32 vCPUs (AMD EPYC).", "phono3py and FourPhonon, phonon Boltzmann transport with three-phonon scattering and randomly sampled four-phonon processes, after a fit of force constants to given forces (19 atoms, 441 three-phonon q-points): 6.1 min on 16 vCPUs (AMD EPYC).", "Together these used 23 vCPU-hours."]}}